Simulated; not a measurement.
{"formula": "YCu3Fe4O12", "space_group": "Im-3", "property": "surface energy and band edges", "of": {"face": "(1 1 0)", "terminations": ["2 O, with O at 0.11 Å beneath it as cut", "2 O, with O at 0.86 Å beneath it as cut"]}, "method": {"name": "r²SCAN+U (U = 2.5 eV on Fe) on a slab, with HSE06 for the band edges that are marked so", "program": "dft"}, "notes": ["The cut breaks 10.4 Fe–O (1.99 Å), 7.8 Y–O (2.58 Å) and 2.6 Cu–O (1.86 Å) bonds per nm², for the two new faces together.", "The slab's two sides differ, so its energy and stress are their means, and any pair of numbers is in the order of the terminations.", "With a U, the d or f electrons at a face may have several states, and no other was sought.", "The slab is bare and stoichiometric. A learned potential (PET-OMat) chose its cut and starting positions, from which r²SCAN+U relaxed it, with its middle held.", "The remaining notes are on the crystal's structure and ground state.", "The measured crystal that matches it was made under high pressure, and may be only metastable at normal pressure.", "r²SCAN binds monovalent Cu in oxides too weakly against divalent Cu and the metal, by about 0.1 eV for each Cu atom in our test against measurement. So it makes Cu₂O unstable against CuO and Cu, though the real one is stable.", "In our tests on oxides, the gap in r²SCAN with a U missed measured ones by 0.5 eV on average, and was about as often too wide as too narrow.", "r²SCAN+U can choose the wrong magnetic order, or give one to a crystal that really has none."], "caution": "Some of these results are doubtful; see the notes after them.", "values": {"mean_surface_energy_J_per_m2": null, "ionisation_energy_eV": null, "electron_affinity_eV": null}, "structure": {"cell": {"a": 7.366}, "sites": [["Y", "2a", 0, 0, 0], ["Cu", "6b", 0, 0.5, 0.5], ["Fe", "8c", 0.25, 0.25, 0.25], ["O", "24g", 0, 0.1648, 0.3085]], "relaxed_in": "r²SCAN+U (U = 2.5 eV on Fe)", "starting_structure": "a measured one from the Crystallography Open Database", "slab": {"atoms": 120, "thickness_A": 15.6, "surface_cell": {"a": 7.37, "b": 10.42, "gamma": 90.0}}}, "ground_state": {"method": "r²SCAN+U", "program": "dft", "energy_above_hull_meV_per_atom": 24, "magnetic_order": "antiferromagnetic"}, "notes_on_the_results": {"notes": ["The slab, or the cell that it's set against, may not have kept the crystal's state of spins and orbitals, since the slab has under a quarter of that cell's gap. So its figures are unreliable, and none is given as a value."], "on_the_method": {"known_error": "None applies, since it gives no value."}}, "run_times": {"this_property": ["The learned potential PET-OMat, first guess at the structure, which DFT may not use (40 atoms): 11 s on 4 vCPUs (AMD EPYC).", "The learned potential PET-OMat, screening and relaxations of candidate slabs, 5 runs: from 9 s (at most 96 atoms) to 3.9 min (at most 196 atoms, 2 faces) on 16 vCPUs (AMD EPYC), summing to 13 min.", "r²SCAN+U single point, 17 runs (spin-polarised): from 40 s (40 atoms, 80 k-points) to 18 min (120 atoms, 64 k-points, cell with vacuum) on 16 vCPUs (AMD EPYC), summing to 98 min.", "r²SCAN+U single point, 3 runs (40 atoms, spin-polarised): from 52 s (36 k-points) to 77 s (32 k-points) on 4 vCPUs (AMD EPYC), summing to 3.1 min.", "r²SCAN+U single point, 2 runs (240 atoms, spin-polarised, cell with vacuum): 11 min (9 k-points) and 33 min (30 k-points) on 32 vCPUs (AMD EPYC).", "r²SCAN+U relaxation in a fixed cell, 6 runs (spin-polarised, cell with vacuum): from 2.3 min (80 atoms, 9 k-points, 6 steps) to 17 min (80 atoms, 20 k-points, 18 steps) on 16 vCPUs (AMD EPYC), summing to 52 min.", "r²SCAN+U relaxation in a fixed cell (240 atoms, 6 k-points, spin-polarised, cell with vacuum, 6 steps): 13 min on 32 vCPUs (AMD EPYC).", "r²SCAN+U single point with band energies, 2 runs (120 atoms, spin-polarised, cell with vacuum): 8.6 min (16 k-points, bands at 20 k-points) and 18 min (48 k-points, bands at 14 k-points) on 16 vCPUs (AMD EPYC).", "r²SCAN+U single point with band energies (40 atoms, 3×3×3 k-mesh, bands at 1 k-point, spin-polarised): 27 s on 4 vCPUs (AMD EPYC).", "r²SCAN+U single point with band energies (240 atoms, 9 k-points, bands at 14 k-points, spin-polarised, cell with vacuum): 20 min on 32 vCPUs (AMD EPYC).", "HSE06 single point with band energies (40 atoms, 3×3×3 k-mesh, bands at 2 k-points, spin-polarised): 62 s on 32 vCPUs (AMD EPYC).", "HSE06 single point (80 atoms, 6 k-points, spin-polarised, cell with vacuum): 16 min on 16 vCPUs (AMD EPYC).", "HSE06 single point (80 atoms, 9 k-points, spin-polarised, cell with vacuum): 11 min on 32 vCPUs (AMD EPYC).", "Together these used 103 vCPU-hours.", "These runs were for 5 cuts of its faces together."]}}